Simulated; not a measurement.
{"material": "Pm-3m YMg(110) on Pm-3n Mo₃Ga(100)", "family": "joints between two conductors", "design": {"substrate": "Mo3Ga", "film": "YMg", "fit": 1}, "method": "One abrupt interface between two stoichiometric slabs in vacuum, at 0 K, with the film strained to the substrate. Indices are on the axes of each space group's standard setting. Each crystal was relaxed beforehand in r²SCAN+rVV10 in VASP. The learned potential PET-MAD ranked its faces and endings, and with D3 chose the arrangement, and but for magnetic metals and some other magnets set the film's thinning and inner displacements and each slab's far face, which DFT holds as they are. r²SCAN+rVV10 in our DFT code (PAW, 480 eV, dipole correction) relaxed up to 6 Å on each side of the interface, and the same atoms of each slab alone, for up to three pairs of endings. The values are those of the pair with the highest work of separation less the cost of its two cuts, which is the potential's less what the bare slabs gain in DFT.", "check_against_measurements": {"summary": "The works were compared with published values for 30 pairs. The 6 pairs of solid elements, whose values rest on estimated surface energies, were 0.27 J/m² off (root mean square), but the 24 of a metal on a carbide, nitride or boride, mostly measured as liquid drops and then raised by 28% (the median by which the solid metals' calculated surface energies exceed their liquids' measured surface tensions), were 1.3 J/m² too high on average, and their differences hardly beat predicting none (1.15 against 1.26 J/m²). The work functions of 41 faces, nearly all of elements, were 0.31 eV off, and 0.11 eV too low on average. Works between other compounds, and the distance, are unchecked. About a fifth of the library was added after this comparison: most of its magnets, ordered alloys and semimetals, every crystal of over 24 atoms, and those with Pr, Nd or a noble gas.", "properties": {"work of separation": {"bar": "missed, with an error in a change of 1.18 J/m², against a bar of 0.45 and 1.44 for predicting no change", "least_change_taken_as_resolved": "1.45 J/m²"}, "contact potential": {"bar": "missed, with an error in a change of 0.41 eV, against a bar of 0.30 and 0.82 for predicting no change", "least_change_taken_as_resolved": "0.45 eV"}}}, "warnings": ["Nothing tests how far the two crystals would react in time, or whether this interface could be grown. Other faces, endings or oxygen contents can give very different values."], "substrate": {"formula": "Mo3Ga", "space_group": "Pm-3n", "lattice_lengths_A": [4.935, 4.935, 4.935], "face": "(100)", "cells_in_the_ending": 1, "outer_planes_before_relaxing": "Mo₂Ga, Mo at 1.2 Å, Mo₂Ga at 2.5 Å", "on_the_relaxed_bare_face": "each element's outermost atom lies at a depth of 0.0 Å for Ga and 0.3 Å for Mo", "bare_work_function_eV": 4.72}, "film": {"formula": "YMg", "space_group": "Pm-3m", "lattice_lengths_A": [3.802, 3.802, 3.802], "face": "(110)", "cells_in_the_ending": 1, "outer_planes_before_relaxing": "YMg, YMg at 2.7 Å", "on_the_relaxed_bare_face": "each element's outermost atom lies at a depth of 0.0 Å for Mg and 0.3 Å for Y", "note": "The lattice lengths are the unstrained crystal's, and the bare levels the strained film's.", "bare_work_function_eV": 3.75}, "fit": "6 cells of YMg(110) on 5 of Mo₃Ga(100), with [001] along [012], in 121.8 Å² and 160 atoms; the film is strained by +2.6% and −3.3% in the plane and +1.1% along its normal", "values": {"work_of_separation_J_per_m2": 3.0, "shortest_distance_across_A": 2.72, "contact_potential_eV": -0.96}, "standard_errors": {}, "definitions": {"work_of_separation_J_per_m2": "The energy to part the interface into two relaxed slabs, with the film still strained.", "shortest_distance_across_A": "The shortest distance between an atom of the substrate and one of the film.", "contact_potential_eV": "The film's work function less the substrate's, on the bare faces that join."}, "search": ["the learned potential PET-MAD, with D3's dispersion, relaxed 32 placings of 2 pairs of endings, and has a work of separation of 3.14 J/m² for this one", "Mo₃Ga ends, before relaxing and in one cell of its face, in Mo₂Ga, Mo at 1.2 Å, Mo₂Ga at 2.5 Å", "YMg ends, before relaxing and in one cell of its face, in YMg, YMg at 2.7 Å"], "other_endings": ["in the same DFT with Mo₃Ga ending in Mo, Mo₂Ga at 1.2 Å, Mo at 2.5 Å, which ranks 0.14 J/m² behind: contact potential −0.43 eV and work of separation 2.88 J/m², with a bare work function of 4.18 eV for Mo₃Ga and Y–Mo nearest across (its joined cell's furthest atom, of Mg, moved 0.80 Å)"], "bonding": "shortest distance across 2.72 Å (Mg–Ga, the film's atom first); contacts within 1.17 times their covalent radii and 0.7 Å of both atoms' shortest: Mg–Ga 3.3 per nm² at 2.72–2.99 Å, Y–Ga 5.7 per nm² at 2.77–3.28 Å, Y–Mo 10.7 per nm² at 2.88–3.48 Å, Mg–Mo 11.5 per nm² at 2.88–3.41 Å", "structure": {"cell_A": [[4.935, 9.87, 0.0], [-9.87, 4.935, 0.0], [0.0, 0.0, 38.4]], "symbols": "Mo Mo Mo Ga Mo Mo Mo Ga Mo Mo Mo Ga Mo Mo Mo Ga Mo Mo Mo Ga Mo Mo Mo Ga Mo Mo Mo Ga Mo Mo Mo Ga Mo Mo Mo Ga Mo Mo Mo Ga Mo Mo Mo Ga Mo Mo Mo Ga Mo Mo Mo Ga Mo Mo Mo Ga Mo Mo Mo Ga Mo Mo Mo Ga Mo Mo Mo Ga Mo Mo Mo Ga Mo Mo Mo Ga Mo Mo Mo Ga Mo Mo Mo Ga Mo Mo Mo Ga Mo Mo Mo Ga Mo Mo Mo Ga Mo Mo Mo Ga Y Mg Y Mg Y Mg Y Mg Y Mg Y Mg Y Mg Y Mg Y Mg Y Mg Y Mg Y Mg Y Mg Y Mg Y Mg Y Mg Y Mg Y Mg Y Mg Y Mg Y Mg Y Mg Y Mg Y Mg Y Mg Y Mg Y Mg Y Mg Y Mg Y Mg", "substrate_atoms": 100, "positions_from_the_learned_potential_A": [[-4.96, 7.4, 7.07], [-2.46, 6.18, 8.24], [-2.46, 8.62, 8.24], [-4.93, 4.93, 8.09], [-4.93, 7.4, 9.37], [-3.71, 4.94, 10.62], [-1.23, 4.94, 10.61], [-2.46, 7.4, 10.66], [-4.93, 7.4, 11.88], [-2.47, 6.17, 13.09], [-2.47, 8.64, 13.09], [-4.94, 4.94, 13.09], [-4.93, 7.4, 14.34], [-3.71, 4.94, 15.52], [-1.22, 4.93, 15.51], [-2.46, 7.42, 15.48], [-4.94, 7.4, 16.86], [-2.55, 6.12, 17.79], [-2.45, 8.59, 17.89], [-4.98, 4.88, 18.01], [-4.96, 12.33, 7.07], [-2.46, 11.12, 8.24], [-2.46, 13.56, 8.24], [-4.93, 9.87, 8.09], [-4.93, 12.34, 9.37], [-3.71, 9.87, 10.62], [-1.23, 9.87, 10.61], [-2.46, 12.34, 10.66], [-4.93, 12.34, 11.88], [-2.47, 11.1, 13.09], [-7.4, 3.7, 13.09], [-4.94, 9.87, 13.09], [-4.93, 12.34, 14.36], [-3.71, 9.87, 15.59], [-1.24, 9.87, 15.51], [-2.45, 12.32, 15.53], [-4.93, 12.34, 16.87], [-2.46, 11.07, 17.94], [-7.45, 3.73, 17.88], [-4.94, 9.84, 18.12], [-0.02, 2.46, 7.07], [-7.4, 6.18, 8.24], [-7.4, 8.62, 8.24], [-4.93, 14.8, 8.09], [0.0, 2.47, 9.37], [-8.64, 4.94, 10.62], [-6.16, 4.94, 10.61], [-7.4, 7.4, 10.66], [0.0, 2.47, 11.88], [-7.4, 6.17, 13.09], [-7.4, 8.64, 13.09], [0.0, 0.0, 13.09], [-0.0, 2.47, 14.34], [-8.65, 4.92, 15.55], [-6.16, 4.93, 15.54], [-7.4, 7.4, 15.46], [0.01, 2.47, 16.85], [-7.38, 6.17, 17.8], [-7.42, 8.65, 17.8], [0.01, 0.04, 18.12], [-0.02, 7.4, 7.07], [2.47, 6.18, 8.24], [2.47, 8.62, 8.24], [0.0, 4.93, 8.09], [0.0, 7.4, 9.37], [1.23, 4.94, 10.62], [-6.16, 9.87, 10.61], [2.47, 7.4, 10.66], [0.0, 7.4, 11.88], [2.47, 6.17, 13.09], [2.47, 8.64, 13.09], [0.0, 4.94, 13.09], [0.01, 7.41, 14.36], [1.23, 4.94, 15.53], [-6.15, 9.89, 15.56], [2.46, 7.41, 15.53], [-0.01, 7.4, 16.92], [2.51, 6.15, 17.9], [2.47, 8.67, 17.94], [0.04, 4.99, 17.99], [-0.02, 12.33, 7.07], [-2.46, 1.25, 8.24], [-2.46, 3.69, 8.24], [0.0, 9.87, 8.09], [-4.93, 2.47, 9.37], [1.23, 9.87, 10.62], [3.71, 9.87, 10.61], [-2.46, 2.47, 10.66], [-4.93, 2.47, 11.88], [-2.47, 1.23, 13.09], [-2.47, 3.7, 13.09], [0.0, 9.87, 13.09], [-0.01, 12.34, 14.36], [1.24, 9.87, 15.51], [3.71, 9.86, 15.59], [-2.48, 2.45, 15.48], [-4.92, 2.46, 16.95], [-2.49, 1.27, 17.89], [-2.38, 3.73, 17.79], [-0.0, 9.85, 17.86], [-1.62, 6.62, 31.13], [0.03, 3.74, 31.33], [0.84, 5.39, 28.61], [-2.44, 4.98, 28.51], [-1.63, 6.63, 25.85], [0.01, 3.75, 25.85], [0.83, 5.4, 23.16], [-2.45, 5.0, 23.16], [-1.31, 6.49, 20.31], [-0.18, 3.02, 19.78], [-6.56, 9.09, 31.13], [-4.91, 6.21, 31.33], [-4.1, 7.86, 28.61], [-7.38, 7.45, 28.51], [-6.57, 9.09, 25.85], [-4.92, 6.21, 25.85], [-4.17, 7.83, 23.08], [-7.41, 7.44, 23.28], [-6.85, 9.16, 20.57], [-4.68, 6.86, 19.8], [-3.27, 3.33, 31.13], [3.32, 10.32, 31.33], [-0.8, 2.1, 28.61], [0.85, 11.56, 28.51], [-3.28, 3.34, 25.85], [3.3, 10.33, 25.85], [-0.78, 2.14, 23.07], [0.89, 11.63, 23.16], [-3.51, 3.49, 20.37], [3.31, 10.22, 20.5], [-8.2, 5.8, 31.13], [-1.62, 12.79, 31.33], [-5.74, 4.57, 28.61], [-4.09, 14.03, 28.51], [-8.21, 5.8, 25.85], [-1.63, 12.79, 25.85], [-5.74, 4.56, 23.16], [-4.18, 13.93, 23.05], [-7.9, 5.67, 20.57], [-1.72, 12.57, 20.43], [0.02, 9.91, 31.13], [1.67, 7.03, 31.33], [2.49, 8.68, 28.61], [-0.8, 8.27, 28.51], [0.01, 9.92, 25.85], [1.66, 7.04, 25.85], [2.41, 8.7, 23.25], [-0.88, 8.21, 23.14], [0.05, 9.93, 20.59], [1.83, 7.24, 20.49], [-4.91, 12.38, 31.13], [-3.26, 9.5, 31.33], [-2.45, 11.15, 28.61], [-5.73, 10.74, 28.51], [-4.92, 12.38, 25.85], [-3.28, 9.5, 25.85], [-2.41, 11.14, 23.22], [-5.69, 10.85, 23.05], [-4.9, 12.34, 19.9], [-3.22, 9.55, 20.49]], "relaxed_positions_A": [[-4.96, 7.4, 7.07], [-2.46, 6.18, 8.24], [-2.46, 8.62, 8.24], [-4.93, 4.93, 8.09], [-4.93, 7.4, 9.37], [-3.71, 4.94, 10.62], [-1.23, 4.94, 10.61], [-2.46, 7.4, 10.66], [-4.93, 7.4, 11.88], [-2.47, 6.17, 13.09], [-2.47, 8.64, 13.09], [-4.94, 4.94, 13.09], [-4.94, 7.4, 14.37], [-3.71, 4.93, 15.53], [-1.22, 4.94, 15.53], [-2.46, 7.42, 15.49], [-4.95, 7.4, 16.89], [-2.54, 6.13, 17.81], [-2.43, 8.61, 17.92], [-4.96, 4.89, 18.0], [-4.96, 12.33, 7.07], [-2.46, 11.12, 8.24], [-2.46, 13.56, 8.24], [-4.93, 9.87, 8.09], [-4.93, 12.34, 9.37], [-3.71, 9.87, 10.62], [-1.23, 9.87, 10.61], [-2.46, 12.34, 10.66], [-4.93, 12.34, 11.88], [-2.47, 11.1, 13.09], [-7.4, 3.7, 13.09], [-4.94, 9.87, 13.09], [-4.94, 12.34, 14.39], [-3.71, 9.88, 15.59], [-1.24, 9.88, 15.53], [-2.46, 12.33, 15.54], [-4.93, 12.34, 16.91], [-2.47, 11.07, 17.95], [-7.41, 3.75, 17.9], [-4.93, 9.84, 18.11], [-0.02, 2.46, 7.07], [-7.4, 6.18, 8.24], [-7.4, 8.62, 8.24], [-4.93, 14.8, 8.09], [0.0, 2.47, 9.37], [-8.64, 4.94, 10.62], [-6.16, 4.94, 10.61], [-7.4, 7.4, 10.66], [0.0, 2.47, 11.88], [-7.4, 6.17, 13.09], [-7.4, 8.64, 13.09], [0.0, 0.0, 13.09], [0.0, 2.47, 14.37], [-8.65, 4.91, 15.56], [-6.17, 4.93, 15.54], [-7.4, 7.4, 15.48], [0.01, 2.47, 16.88], [-7.4, 6.16, 17.83], [-7.41, 8.65, 17.83], [0.0, 0.04, 18.11], [-0.02, 7.4, 7.07], [2.47, 6.18, 8.24], [2.47, 8.62, 8.24], [0.0, 4.93, 8.09], [0.0, 7.4, 9.37], [1.23, 4.94, 10.62], [-6.16, 9.87, 10.61], [2.47, 7.4, 10.66], [0.0, 7.4, 11.88], [2.47, 6.17, 13.09], [2.47, 8.64, 13.09], [0.0, 4.94, 13.09], [0.01, 7.41, 14.39], [1.23, 4.94, 15.53], [-6.15, 9.89, 15.56], [2.46, 7.41, 15.54], [-0.02, 7.41, 16.97], [2.47, 6.13, 17.92], [2.48, 8.68, 17.96], [0.02, 4.98, 17.98], [-0.02, 12.33, 7.07], [-2.46, 1.25, 8.24], [-2.46, 3.69, 8.24], [0.0, 9.87, 8.09], [-4.93, 2.47, 9.37], [1.23, 9.87, 10.62], [3.71, 9.87, 10.61], [-2.46, 2.47, 10.66], [-4.93, 2.47, 11.88], [-2.47, 1.23, 13.09], [-2.47, 3.7, 13.09], [0.0, 9.87, 13.09], [-0.01, 12.33, 14.39], [1.24, 9.86, 15.53], [3.71, 9.87, 15.59], [-2.48, 2.45, 15.49], [-4.92, 2.46, 16.98], [-2.51, 1.26, 17.92], [-2.39, 3.74, 17.81], [-0.0, 9.87, 17.88], [-1.62, 6.61, 31.2], [0.03, 3.73, 31.4], [0.84, 5.38, 28.68], [-2.45, 4.97, 28.58], [-1.63, 6.61, 25.92], [0.01, 3.73, 25.92], [0.84, 5.38, 23.21], [-2.45, 4.98, 23.21], [-1.32, 6.48, 20.4], [-0.19, 2.98, 19.82], [-6.56, 9.07, 31.2], [-4.91, 6.2, 31.4], [-4.1, 7.84, 28.68], [-7.38, 7.43, 28.58], [-6.57, 9.08, 25.92], [-4.92, 6.2, 25.92], [-4.15, 7.82, 23.11], [-7.39, 7.43, 23.33], [-6.86, 9.15, 20.63], [-4.68, 6.9, 19.83], [-3.27, 3.32, 31.2], [3.32, 10.31, 31.4], [-0.81, 2.09, 28.68], [0.84, 11.55, 28.58], [-3.28, 3.32, 25.92], [3.3, 10.31, 25.92], [-0.77, 2.13, 23.1], [0.9, 11.59, 23.22], [-3.52, 3.45, 20.44], [3.28, 10.21, 20.54], [-8.2, 5.78, 31.2], [-1.62, 12.78, 31.4], [-5.74, 4.55, 28.68], [-4.09, 14.01, 28.58], [-8.21, 5.79, 25.92], [-1.63, 12.78, 25.92], [-5.74, 4.55, 23.21], [-4.17, 13.9, 23.11], [-7.89, 5.68, 20.63], [-1.76, 12.55, 20.48], [0.02, 9.9, 31.2], [1.67, 7.02, 31.4], [2.48, 8.67, 28.68], [-0.8, 8.26, 28.58], [0.01, 9.9, 25.92], [1.66, 7.02, 25.92], [2.41, 8.68, 23.29], [-0.88, 8.21, 23.21], [0.04, 9.9, 20.64], [1.85, 7.23, 20.52], [-4.91, 12.36, 31.2], [-3.26, 9.49, 31.4], [-2.45, 11.13, 28.68], [-5.74, 10.72, 28.58], [-4.92, 12.37, 25.92], [-3.28, 9.49, 25.92], [-2.38, 11.13, 23.28], [-5.68, 10.84, 23.11], [-4.9, 12.35, 19.96], [-3.22, 9.56, 20.54]], "largest_force_eV_per_A": 0.029}, "run_times": ["structure search with the learned potential PET-MAD and D3 (160 atoms): 308 s on 16 vCPUs (AMD EPYC).", "r²SCAN+rVV10 relaxation of a slab in our DFT code, 5 runs (60 to 160 atoms): 53 to 1,243 s each on 16 vCPUs (AMD EPYC, Intel Xeon).", "r²SCAN+rVV10 single point of a slab in our DFT code, 2 runs (160 atoms): 402 to 440 s each on 60 vCPUs (Intel Xeon).", "r²SCAN+rVV10 single point of a slab in our DFT code, 3 runs (60 to 100 atoms): 126 to 194 s each on 16 vCPUs (AMD EPYC, Intel Xeon)."]}